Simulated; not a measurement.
{"formula": "Sr2Co(BO3)2", "space_group": "C2/m", "property": "magnetic ordering temperature, exchange couplings and magnons", "method": {"name": "r²SCAN+U (U = 2.3 eV on Co) fit to collinear orders' energies, with a classical Monte Carlo", "program": "The DFT code and UppASD 6.0.2", "known_error": "On oxides and fluorides with a U it was mostly too low, and came within a quarter of the measured ordering temperature for 7 of 9 in our first test but only 1 of 11 in a second, where it gave 0.1 to 2 times the measured one, and it was far too high for a ferromagnetic iodide."}, "notes": ["These values belong to the calculated collinear order, which may well not be the real one, and another order would have others.", "The couplings are from the energies of collinear orders, with the relaxed crystal held. 17 runs were made, in cells of up to 44 atoms. The k-meshes have 18 to 48 points.", "The model leaves out anisotropy, which can hold a collinear order against a small gain.", "The Curie–Weiss temperature is much rougher than an ordering temperature, and can have the wrong sign where couplings compete.", "A coupling's neighbours are the number of such pairs that an atom of its first site has, on average.", "With the same couplings, quantum spins S would have mean-field and Curie–Weiss temperatures (S + 1)/S times as large as these classical ones.", "With a U the couplings and magnons may still be too strong. Classical spins order too low, which can hide that in the temperature.", "The remaining notes are on the crystal's structure and ground state.", "In our tests on oxides, the gap in r²SCAN with a U missed measured ones by 0.5 eV on average, and was about as often too wide as too narrow.", "r²SCAN+U can choose the wrong magnetic order, or give one to a crystal that really has none."], "caution": "Some of these results are doubtful; see the notes after them.", "structure": {"cell": {"a": 9.06, "b": 5.142, "c": 6.119, "beta": 118.12}, "sites": [["Sr", "4i", 0.2077, 0, 0.6862], ["Co", "2a", 0, 0, 0], ["B", "4i", 0.4407, 0, 0.2377], ["O", "4i", 0.2721, 0, 0.1599], ["O", "8j", 0.0285, 0.269, 0.2752]], "relaxed_in": "r²SCAN+U (U = 2.3 eV on Co)", "starting_structure": "a calculated one from the Open Quantum Materials Database"}, "values": {"neel_temperature_K": 7.5, "mean_field_temperature_K": 22, "curie_weiss_temperature_K": -21, "model_keeps_the_order": false, "magnon_bandwidth_meV": null, "mean_spins_with_what_they_induce_μB": {"Co": 3.0}, "chief_couplings": [{"pair": "Co–Co", "distance_Å": 5.14, "neighbours": 2, "spins": "opposed", "J_meV": -2.6}, {"pair": "Co–Co", "distance_Å": 5.21, "neighbours": 4, "spins": "half opposed", "J_meV": 0.09}, {"pair": "Co–Co", "distance_Å": 6.12, "neighbours": 2, "spins": "opposed", "J_meV": -0.29}, {"pair": "Co–Co", "distance_Å": 6.2, "neighbours": 4, "spins": "half opposed", "J_meV": 0.0}]}, "ground_state": {"method": "r²SCAN+U", "program": "dft", "energy_above_hull_meV_per_atom": 0, "magnetic_order": "antiferromagnetic"}, "notes_on_the_results": {"notes": ["They are fitted to E = −Σ J e·e over pairs of unit vectors, so a positive J favours parallel spins. There are 7 couplings, out to 8.0 Å, which take in those of longer bonds. Of the couplings, 1 is too small to tell from none, and taken as none. The fit misses the energies by 0.01 meV per spin, where those energies span 6.0 meV per spin.", "All of one atom's couplings add up to: Co +5.76 meV. In such a sum each counts as positive where it favours this order. In the model, parallel spins lie 5.6 meV per spin above this order, with the structure held.", "Cooled in UppASD, the model ends in another collinear order, 0.02 meV per spin below this order. That gain is 0.8% of the cooled state's energy. In that state the Co–Co pairs at 5.21 Å that are parallel in this order have a mean cosine of −1.00, and the Co–Co pairs at 5.21 Å that are opposed in this order have a mean cosine of +1.00.", "In a classical Monte Carlo (UppASD) the cooled state orders at 7.5 K, against 22 K in mean field. That state isn't the collinear order that was calculated, but is nearly level with it and has no net moment either, so its temperatures are taken for the crystal's. Its layers or chains are hardly coupled, or their couplings cancel, and a lone layer or chain of such spins never quite orders. So the Monte Carlo's figure is only an estimate: the temperature at which the order spreads across the finite sample that was simulated, or across one of its layers. Whether and where the real crystal orders would depend on its anisotropy and on quantum fluctuations, which are left out."]}, "run_times": {"this_property": ["r²SCAN+U single point, 17 runs (spin-polarised): from 13 s (22 atoms, 48 k-points) to 79 s (44 atoms, 24 k-points) on 16 vCPUs, summing to 8.9 min.", "UppASD, classical Heisenberg Monte Carlo temperature scan with the model's ground state (2 spins and 12 couplings per cell, supercells of some thousands of spins): 27 s on 16 vCPUs (Intel Xeon).", "Together these used 2.5 vCPU-hours."]}}